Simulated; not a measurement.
{"formula": "Cu2HgGeSe2S2", "space_group": "C2", "property": "point defect", "of": {"defect": "Se vacancy"}, "method": {"name": "HSE06 supercell at one k-point, with the atoms held where r²SCAN left them after a search in PBEsol, and corrected for its size", "program": "VASP 6.6.1, with our DFT code for the band gap and the permittivities, our DFT code for the step to the valence-band top, and pydefect 0.10.1 for the correction", "known_error": "Seven anion vacancies' levels were 0.5 eV from measured ones on average; those tests had no host whose gap r²SCAN closes. Any check of this hybrid's levels against measurement, here or in the notes, used r²SCAN's step from the supercell's highest filled level to the valence-band top. None was repeated with the hybrid's own step, which is used here. That step is calculated in our DFT code, and is taken to be the same in VASP."}, "notes": ["Only the nearest neighbours are listed, so longer bonds may be left out.", "The remaining notes are on the crystal's structure and ground state.", "The ground state's two gaps alone don't show whether spin–orbit coupling has inverted the bands.", "r²SCAN puts Cu's and Ag's filled d levels too high, so such a compound's gap is typically 0.6 to 1.1 eV too narrow, and can close."], "caution": "Some of these results are doubtful; see the notes after them.", "structure": {"cell": {"a": 12.11, "b": 5.64, "c": 5.656, "beta": 117.1}, "sites": [["Cu", "4c", 0.2505, 0, 0.2803], ["Hg", "2a", 0, 0.5024, 0], ["Ge", "2b", 0, 0.0176, 0.5], ["Se", "4c", 0.1398, 0.7805, 0.8652], ["S", "4c", 0.1323, 0.234, 0.4036]], "relaxed_in": "r²SCAN", "starting_structure": "a calculated one from the Open Quantum Materials Database"}, "values": {"host_band_gap_eV": 0.76, "stable_charges": [0, -1], "transition_levels": [{"charges": "0/-1", "above_valence_band_eV": 0.66, "below_conduction_band_eV": 0.1}]}, "ground_state": {"method": "r²SCAN", "program": "our DFT code", "energy_above_hull_meV_per_atom": 19, "magnetic_order": "none"}, "notes_on_the_results": {"notes": ["Charges from +2 to −2 were calculated, in a supercell of 48 atoms whose images lie 10.4 Å apart. There, at one mean-value k-point, away from Γ, VASP relaxed twelve defect structures with PBEsol, and then, with r²SCAN, the best at each charge that the defect held. A relaxation stops, often at its first step in the second functional, once it is predicted to gain under 4 meV more in the first or 8 meV in the second, and that gain is counted. One that runs out of steps may have up to 50 meV left. The size correction (after Kumagai and Oba) uses a static permittivity of 13.8 to 16.2 by axis, from our DFT code's perturbation theory with r²SCAN. That functional gives this crystal a direct gap of only 0.06 eV, so the permittivity is a rough one, from a coarse k-mesh that avoids the points of high symmetry.", "VASP then ran HSE06 on three of the defect's structures and on the perfect cell, with the atoms held. Those are the states that were stable in r²SCAN or might become so, and the hybrid hasn't tested any other charge. The valence-band top is the perfect cell's highest level, moved by HSE06's own step from its k-point to the true top, and the gap of 0.8 eV is HSE06's by our DFT code. Spin–orbit coupling is left out, and may narrow that gap by up to a few tenths of an eV. The step from the perfect cell's highest filled level to the valence-band top is 0.26 eV, by two HSE06 runs in our DFT code on r²SCAN's structures: the perfect supercell at its one k-point, and the crystal's own cell on a k-mesh. Having only one k-point shifts that level, usually downwards through the exact exchange, and counting the step from it cancels that error.", "As the Fermi level rises through the gap, the defect's charge goes from 0 to −1. (0/−1) lies 0.66 eV above the valence-band top and 0.10 eV below the conduction-band bottom. No positive state was found to be stable in the gap.", "At a charge of 0, its nearest Ge (at first 2.39 Å away) moves about 0.5 Å inwards, its 2 nearest Cu (at first 2.44 Å away) move about 0.55 Å outwards, and its nearest Hg (at first 2.66 Å away) moves about 0.05 Å inwards. At a charge of −1, with one unpaired electron and 45% of the atoms' spin on one Hg, one Ge and one S, one Hg atom nearby moves 1.9 Å towards the site, and then has 2 Cu at 2.80 to 2.84 Å and 1 Ge at 2.82 Å.", "The level (0/−1) lies so near the conduction-band bottom that the charge −1 may not be stable."]}, "run_times": {"this_property": ["Our DFT code, r²SCAN single point (8 atoms, 60 k-points): 12 s on 4 vCPUs (AMD EPYC).", "Our DFT code, HSE06 single point with band energies, 2 runs (8 atoms, 5×5×5 k-mesh): 2.3 min (bands at 1 k-point) and 3.5 min (bands at 5 k-points) on 16 vCPUs (AMD EPYC).", "Our DFT code, HSE06 single point (8 atoms, 5×5×5 k-mesh): 1.7 min on 16 vCPUs (AMD EPYC).", "Our DFT code, r²SCAN single point with band energies (8 atoms, 5×5×5 k-mesh, bands at 4 k-points): 12 s on 4 vCPUs (AMD EPYC).", "Our DFT code, r²SCAN DFPT permittivity and Born charges with their ground state (8 atoms, 48 k-points): 2.6 min on 16 vCPUs (AMD EPYC).", "Our DFT code, r²SCAN DFPT Γ-point phonons with their ground state (8 atoms, 48 k-points): 14 min on 16 vCPUs (AMD EPYC).", "pydefect, finite-size charge corrections, 13 runs: 2 to 3 s each on 4 vCPUs (AMD EPYC), summing to 28 s.", "Our DFT code, HSE06 single point of the perfect supercell for the step to the valence-band top (48 atoms, 1 k-point): 16 s on 16 vCPUs (Intel Xeon).", "Our DFT code, HSE06 single point with band edges for the step to the valence-band top (8 atoms, 125 k-points): 25 s on 16 vCPUs (Intel Xeon).", "Its runs, timed or not, include those on the perfect crystal, and the semilocal search for the defect's structures."]}}